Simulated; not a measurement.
{"formula": "LaPd2Si", "space_group": "Pnma", "property": "orbital make-up of the electronic states", "method": {"name": "r²SCAN, with Löwdin's projections of the states", "program": "our DFT code", "known_error": "In our tests on 61 crystals, our DFT code and VASP agreed within 0.05 eV on a centre and 1 point on a share nine times in ten, but another choice of orbitals often changes a share by 10 to 60% of itself, and typically moves a centre by 0.1 eV, or by 0.3 for an early metal's d and 0.7 for a metal's p."}, "notes": ["Our DFT code projects the states on free atoms' orbitals, made orthogonal by Löwdin's method, and our own script averages over energy, so counts and shares are approximate.", "A shell's centre is the mean energy of the middle 80% of its filled states, over all its element's atoms, and its marks are the means around their 10% and 90% points. Its count includes its share of the bonds, so a formally empty shell has one too.", "Energies are from the Fermi level, and states are counted down to −12 eV, or −17 for La 5d and Si 3p. A shell may have gaps between its marks, so its centre is a mean and needn't be a level. Weight in a distant band can pull a mark far out, and the centre too.", "Densities of states are of both spins, and are converged to about 5%, except beside narrow peaks and in dips. Those at the Fermi level are averaged over about 0.1 eV, so beside a steep edge they take in its tail.", "The rest of the states lies in shells that aren't named, such as most elements' outer s, or in no orbital, as between the atoms. Most metals' empty p shells aren't projected on, so their neighbours' counts and shares take in part of that weight.", "The d shell of La is wide enough to take in part of the neighbours' states, so its weight in the filled states and at the Fermi level can be too high.", "The f shell of La is empty in the free atom, so its count is mixed in from other states, and its weight in the filled states and at the Fermi level depends much on the projection."], "caution": "The crystal's structure or ground state is in some doubt; see the notes after the results.", "values": {"filled_shells": {"La 5d": {"electrons_per_atom": 2.1, "centre_eV": -2.92, "lower_mark_eV": -6.6, "upper_mark_eV": -0.5}, "La 4f": {"electrons_per_atom": 0.2, "centre_eV": -2.49, "lower_mark_eV": -4.8, "upper_mark_eV": -0.5}, "Pd 4d": {"electrons_per_atom": 9.2, "centre_eV": -3.6, "lower_mark_eV": -5.0, "upper_mark_eV": -2.2}, "Si 3p": {"electrons_per_atom": 2.9, "centre_eV": -3.23, "lower_mark_eV": -5.5, "upper_mark_eV": -0.7}}, "states_at_the_fermi_level_per_eV_per_atom": 0.39, "mean_states_per_eV_per_atom_in_ranges_from_the_fermi_level": {"−1.5 to 0 eV": 0.45, "−0.3 to 0 eV": 0.34, "0 to 0.3 eV": 0.46, "0 to 1.5 eV": 0.51}, "shares_at_the_fermi_level_percent": {"La 5d": 33, "Si 3p": 26, "Pd 4d": 23, "La 4f": 4, "the rest": 14}, "states_at_the_fermi_level_per_eV_per_atom_of_its_element": {"La 5d": 0.52, "La 4f": 0.055, "Pd 4d": 0.18, "Si 3p": 0.42}}, "structure": {"cell": {"a": 7.7, "b": 6.854, "c": 5.82}, "sites": [["La", "4c", 0.0314, 0.25, 0.1513], ["Pd", "8d", 0.1709, 0.0517, 0.5918], ["Si", "4c", 0.3714, 0.25, 0.8466]], "relaxed_in": "r²SCAN", "starting_structure": "a calculated one from the Alexandria database"}, "ground_state": {"method": "r²SCAN", "program": "our DFT code", "energy_above_hull_meV_per_atom": 17, "magnetic_order": "none"}, "notes_on_the_results": {"notes": ["Within 1.5 eV of the Fermi level the density of states, per eV and atom and averaged over about 0.1 eV, is highest (0.88) at the upper end of that range. Within 1.5 eV of the Fermi level it is lowest (0.28) at −0.45 eV.", "The remaining notes are on the crystal's structure and ground state.", "The crystal lies 17 meV per atom above another structure of this formula, one from OQMD in space group Cmcm."]}, "run_times": {"this_property": ["Our DFT code, r²SCAN single point with density of states (16 atoms, 150 k-points, 990-point k-mesh for the density of states): 69 s on 16 vCPUs (Intel Xeon)."]}}